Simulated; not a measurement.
{"formula": "MnPt3O6", "space_group": "Cmmm", "property": "surface energy and band edges", "of": {"face": "(0 0 1)", "termination": "half a plane of MnPtO4, with Pt2O2 at 1.59 Å beneath it as cut"}, "method": {"name": "r²SCAN on a slab, with HSE06 for the band edges that are marked so", "program": "dft"}, "notes": ["The cut leaves half of one plane on each side, and a face that ends in a whole plane can have very different values.", "The cut breaks 11.2 Pt–O (2.03 Å) and 5.6 Mn–O (2.20 Å) bonds per nm², for the two new faces together.", "The slab is bare and stoichiometric. A learned potential (PET-OMat) chose its cut and starting positions, from which r²SCAN relaxed it, with its middle held.", "The values leave out spin–orbit coupling.", "The remaining notes are on the crystal's structure and ground state.", "r²SCAN can choose the wrong magnetic order, or give one to a crystal that really has none."], "caution": "Some of these results are doubtful; see the notes after them.", "structure": {"cell": {"a": 7.147, "b": 10.03, "c": 3.181}, "sites": [["Mn", "2a", 0, 0, 0], ["Pt", "2b", 0.5, 0, 0], ["Pt", "4f", 0.25, 0.25, 0.5], ["O", "4j", 0, 0.152, 0.5], ["O", "8p", 0.2109, 0.3723, 0]], "relaxed_in": "r²SCAN", "starting_structure": "a calculated one from the Materials Project", "slab": {"atoms": 120, "thickness_A": 19.1, "surface_cell": {"a": 7.15, "b": 10.03, "gamma": 90.0}}}, "values": {"surface_energy_J_per_m2": null, "ionisation_energy_eV": null, "electron_affinity_eV": null}, "ground_state": {"method": "r²SCAN", "program": "dft", "energy_above_hull_meV_per_atom": 63, "magnetic_order": "antiferromagnetic"}, "notes_on_the_results": {"notes": ["The slab, or the cell that it's set against, may not have kept the crystal's state of spins and orbitals, since the slab has under a quarter of that cell's gap. So its figures are unreliable, and none is given as a value.", "In r²SCAN+U (U = 1.7 eV on Mn) the crystal has a gap of 0.49 eV. Here it's relaxed and cut without the U, which our slabs keep only for closed shells, or for magnets with a clear gap. The slab's d or f electrons may still have settled in other orbitals than the crystal's, which isn't checked directly.", "The remaining notes are on the crystal's structure and ground state.", "Without a U, the gap in r²SCAN of a compound with moments on an open d shell can be several times too narrow."], "on_the_method": {"known_error": "None applies, since it gives no value."}}, "run_times": {"this_property": ["The learned potential PET-OMat, first guess at the structure, which DFT may not use (20 atoms): 8 s on 4 vCPUs (AMD EPYC).", "The learned potential PET-OMat, screening and relaxations of candidate slabs, 5 runs: from 48 s (at most 96 atoms, 1 face) to 3.5 min (at most 96 atoms, 9 faces) on 16 vCPUs (AMD EPYC), summing to 11 min.", "r²SCAN relaxation in a fixed cell, 11 runs (spin-polarised, cell with vacuum): from 78 s (40 atoms, 36 k-points, 7 steps) to 12 min (100 atoms, 24 k-points, 6 steps) on 16 vCPUs, summing to 57 min.", "r²SCAN single point, 20 runs (spin-polarised): from 18 s (20 atoms, 150 k-points) to 12 min (100 atoms, 54 k-points, cell with vacuum) on 16 vCPUs, summing to 71 min.", "HSE06 single point with band energies (20 atoms, 36 k-points, bands at 4 k-points, spin-polarised): 93 s on 16 vCPUs (Intel Xeon).", "r²SCAN single point with band energies, 2 runs (20 atoms, bands at 1 k-point, spin-polarised): 18 s (36 k-points) and 26 s (75 k-points) on 4 vCPUs (Intel Xeon).", "r²SCAN single point with band energies, 2 runs (100 atoms, bands at 14 k-points, spin-polarised, cell with vacuum): 4.9 min (15 k-points) and 5.5 min (54 k-points) on 16 vCPUs.", "HSE06 single point, 4 runs (spin-polarised, cell with vacuum): from 6.0 min (40 atoms, 9 k-points) to 28 min (60 atoms, 8 k-points) on 16 vCPUs, summing to 51 min.", "Together these used 54 vCPU-hours.", "These runs were for 5 cuts of its faces together."]}}